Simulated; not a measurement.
{"formula": "La3Pd4Ag2", "space_group": "C2/m", "property": "orbital make-up of the electronic states", "method": {"name": "r²SCAN, with Löwdin's projections of the states", "program": "our DFT code", "known_error": "In our tests on 61 crystals, our DFT code and VASP agreed within 0.05 eV on a centre and 1 point on a share nine times in ten, but another choice of orbitals often changes a share by 10 to 60% of itself, and typically moves a centre by 0.1 eV, or by 0.3 for an early metal's d and 0.7 for a metal's p."}, "notes": ["Our DFT code projects the states on free atoms' orbitals, made orthogonal by Löwdin's method, and our own script averages over energy, so counts and shares are approximate.", "A shell's centre is the mean energy of the middle 80% of its filled states, over all its element's atoms, and its marks are the means around their 10% and 90% points. Its count includes its share of the bonds, so a formally empty shell has one too.", "Energies are from the Fermi level, and states are counted down to −12 eV, or −17 for La 5d. A shell may have gaps between its marks, so its centre is a mean and needn't be a level. Weight in a distant band can pull a mark far out, and the centre too.", "Densities of states are of both spins, and are converged to about 5%, except beside narrow peaks and in dips. Those at the Fermi level are averaged over about 0.1 eV, so beside a steep edge they take in its tail.", "The rest of the states lies in shells that aren't named, such as most elements' outer s, or in no orbital, as between the atoms. Most metals' empty p shells aren't projected on, so their neighbours' counts and shares take in part of that weight.", "The d shell of La is wide enough to take in part of the neighbours' states, so its weight in the filled states and at the Fermi level can be too high.", "The f shell of La is empty in the free atom, so its count is mixed in from other states, and its weight in the filled states and at the Fermi level depends much on the projection."], "structure": {"cell": {"a": 10.017, "b": 4.66, "c": 8.82, "beta": 96.06}, "sites": [["La", "2a", 0, 0, 0], ["La", "4i", 0.3781, 0, 0.6204], ["Pd", "4i", 0.083, 0, 0.6347], ["Pd", "4i", 0.2851, 0, 0.9142], ["Ag", "4i", 0.3115, 0, 0.2281]], "relaxed_in": "r²SCAN", "starting_structure": "a calculated one from the Alexandria database"}, "values": {"filled_shells": {"La 5d": {"electrons_per_atom": 2.1, "centre_eV": -2.33, "lower_mark_eV": -4.8, "upper_mark_eV": -0.2}, "La 4f": {"electrons_per_atom": 0.2, "centre_eV": -2.4, "lower_mark_eV": -4.4, "upper_mark_eV": -0.3}, "Pd 4d": {"electrons_per_atom": 9.3, "centre_eV": -3.08, "lower_mark_eV": -4.5, "upper_mark_eV": -2.1}, "Ag 4d": {"electrons_per_atom": 9.8, "centre_eV": -4.97, "lower_mark_eV": -5.5, "upper_mark_eV": -3.2}}, "states_at_the_fermi_level_per_eV_per_atom": 0.51, "mean_states_per_eV_per_atom_in_ranges_from_the_fermi_level": {"−1.5 to 0 eV": 0.41, "−0.3 to 0 eV": 0.55, "0 to 0.3 eV": 0.62, "0 to 1.5 eV": 0.81}, "shares_at_the_fermi_level_percent": {"La 5d": 56, "Pd 4d": 11, "La 4f": 4, "Ag 4d": 2, "the rest": 27}, "states_at_the_fermi_level_per_eV_per_atom_of_its_element": {"La 5d": 0.85, "La 4f": 0.065, "Pd 4d": 0.12, "Ag 4d": 0.053}}, "ground_state": {"method": "r²SCAN", "program": "our DFT code", "energy_above_hull_meV_per_atom": 71, "magnetic_order": "none"}, "notes_on_the_results": {"notes": ["Within 1.5 eV of the Fermi level the density of states, per eV and atom and averaged over about 0.1 eV, is highest (1.13) at the upper end of that range. Within 1.5 eV of the Fermi level it is lowest (0.20) at −1.25 eV."]}, "run_times": {"this_property": ["Our DFT code, r²SCAN single point with density of states (9 atoms, 324 k-points, 2,048-point k-mesh for the density of states): 98 s on 16 vCPUs (Intel Xeon)."]}}